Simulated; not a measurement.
{"formula": "FeMo2O8(O2)", "space_group": "P-1", "property": "band gap", "method": {"name": "HSE06, without phonons or spin–orbit coupling", "program": "dft", "known_error": "In our tests on 44 magnetic insulators of 3d metals, HSE06 missed the measured gap, mostly an edge of absorption, by 0.7 eV on average, and was usually too wide."}, "notes": ["Excitations within a partly filled d shell can absorb light far below this gap.", "Coordinates of k are in the reciprocal axes of the conventional cell.", "The remaining notes are on the crystal's structure and ground state.", "r²SCAN+rVV10 can choose the wrong magnetic order, or give one to a crystal that really has none."], "caution": "The crystal's structure or ground state is in some doubt; see the notes after the results.", "structure": {"cell": {"a": 7.249, "b": 7.524, "c": 6.749, "alpha": 71.61, "beta": 87.97, "gamma": 85.72}, "sites": [["Fe", "2i", 0.0461, 0.1561, 0.0941], ["Mo", "2i", 0.0789, 0.2678, 0.546], ["Mo", "2i", 0.2774, 0.533, 0.7879], ["O", "2i", 0.0225, 0.1064, 0.8146], ["O", "2i", 0.0119, 0.4974, 0.3144], ["O", "2i", 0.1769, 0.7056, 0.9061], ["O", "2i", 0.1298, 0.1263, 0.3866], ["O", "2i", 0.1937, 0.6909, 0.5117], ["O", "2i", 0.2371, 0.3146, 0.9922], ["O", "2i", 0.2893, 0.3392, 0.6043], ["O", "2i", 0.3857, 0.922, 1.1881], ["O", "2i", 0.4932, 0.9895, 0.7811], ["O", "2i", 0.5064, 0.5573, 0.7714]], "relaxed_in": "r²SCAN+rVV10", "starting_structure": "a calculated one from the Alexandria database"}, "values": {"band_gap_eV": 2.61, "gap_type": "indirect, but nearly direct", "valence_top_at": "zone-boundary point k = (0.5, 0, 0)", "conduction_bottom_at": "zone-boundary point k = (0.5, 0.5, 0)", "least_direct_gap_eV": 2.62, "least_direct_gap_at": "zone-boundary point k = (0.5, 0, 0)"}, "ground_state": {"method": "r²SCAN+rVV10", "program": "dft", "energy_above_hull_meV_per_atom": 154, "band_gap_eV": 1.08, "magnetic_order": "antiferromagnetic"}, "notes_on_the_results": {"notes": ["The remaining notes are on the crystal's structure and ground state.", "The crystal's relaxation moved far from the starting structure."]}, "run_times": {"this_property": ["HSE06 single point with band energies (26 atoms, 3×3×3 k-mesh, bands at 7 k-points, spin-polarised): 5.3 min on 16 vCPUs (Intel Xeon).", "PBEsol+U single point (26 atoms, 8 k-points, spin-polarised): 11 s on 4 vCPUs (Intel Xeon).", "PBEsol+U single point (26 atoms, 8 k-points, spin-polarised): 16 s on 16 vCPUs (Intel Xeon).", "HSE06 single point with band energies, 2 runs (26 atoms, 3×3×3 k-mesh, bands at 7 k-points, spin-polarised): 17 to 28 min each on 16 vCPUs (Intel Xeon).", "PBEsol+U search for the lowest filling of the orbitals (26 atoms, 8 k-points, spin-polarised, light settings): 20 s on 4 vCPUs (Intel Xeon).", "Together these used 14 vCPU-hours."]}}